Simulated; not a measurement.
{"material": "amorphous Al₀.₈Sm₀.₂O₁.₅ on GaN", "family": "amorphous insulators on GaN and silicon carbide", "design": {"channel": "GaN", "host": "Al", "guest": "Sm", "share": 0.2, "nitrogen": 0}, "what": "one periodic stack of amorphous Al₀.₈Sm₀.₂O₁.₅ and GaN(0001), with two interfaces", "formula": "Al40Ga120Sm10H18N120O84", "method": "Quenched from the melt with the learned potential PET-MAD, and partly relaxed in r²SCAN (our DFT code) with the channel's inner planes held. The barriers use this stack's line-up, HSE06 edges for the channel, and dielectric-dependent PBE0 edges for the vibrating glass. The channel is two mirrored halves, whose backs are capped with hydrogen and face each other across a gap.", "check_against_measurements": {"summary": "Barriers for holes were compared with 18 photoemission values from three groups, mostly of simple oxides on GaN. A change of insulator within one group's values was 0.63 eV off, against 1.03 eV for predicting no change, but among the metal oxides alone it was hardly better than predicting no change. Barriers for electrons failed the same check (1.6 eV off, no better than no change), and oxynitrides, the interface's own dipole and the other properties are unchecked.", "properties": {"barrier for holes": {"bar": "missed, with an error in a change of 0.63 eV, where 0.5 was allowed and predicting no change gives 1.03", "least_change_taken_as_resolved": "0.65 eV"}}, "failed": {"barrier for electrons": "an error in a change of 1.63 eV, against a bar of 0.50 and 1.60 for predicting no change"}}, "known_limit": "Against 12 measured cases on GaN and SiC, ten of this method's conduction edges were within about 0.8 eV, as often high as low. MgO's was about 3 eV too low, and that of an oxide of Al and Ti 1.5 eV too high. So a change in the barrier for electrons between insulators was no better than predicting none. Where our DFT code holds a lanthanide's 4f shell in the core, it uses pslibrary's PAW files with an added f projector. That projector was set by agreement with VASP, so a repeat in VASP isn't wholly independent.", "caveats": ["The learned potential treated Sm as Y. DFT has Sm with its 4f shell in the core, so the edges leave out any 4f levels.", "By our own rule, a cell is partly crystallised if its cations' strongest Bragg peak is over half a perfect crystal's. Glassy ones have 0.15 to 0.4 of it, and some lie between.", "The hybrid's gaps of these glasses can miss those of real films by about 2 eV either way. Silica's is 9.9 eV against a measured 8.9 (Afanas'ev and Stesmans, 2000), and MgO's barriers on GaN are 2.3 eV for holes and 0.1 for electrons, against a measured 1.2 and 2.8 (Supardan and colleagues, 2019)."], "against_photoemission": "This very pair wasn't compared. In the check's Al₂O₃ on GaN, the insulator's conduction edge over the channel's valence edge is 0.13 eV above the median of 3 series of measurements (whose values span 0.8 eV), and the barrier for holes is within 0.1 eV of the median of 2 series of measurements (whose values span 0.8 eV). This design may miss by another amount.", "quench_ps": 13.8, "partly_crystallised": false, "strongest_bragg_peak_of_the_cations": 0.172, "barriers_ev": {"electrons": 2.783, "holes": 0.831}, "r2scan_gap_at_one_k_point_ev": 1.7, "largest_force_left_ev_angstrom": 0.081, "structure_from_learned_potential": {"lattice_angstrom": [[9.567, 5.524, 0.0], [-9.567, 5.524, 0.0], [0.0, 0.0, 46.666]], "sites_fractional": [["Ga", 0.0011, 0.4987, 0.5998], ["Ga", 0.1759, 0.8397, 0.5999], ["Ga", 0.0038, 0.9995, 0.5983], ["Ga", 0.1685, 0.3403, 0.6003], ["Ga", 0.3413, 0.6679, 0.601], ["Ga", 0.3424, 0.1751, 0.5997], ["Ga", 0.5093, 0.5033, 0.5995], ["Ga", 0.678, 0.8417, 0.6027], ["Ga", 0.5065, 0.0028, 0.5982], ["Ga", 0.6745, 0.3396, 0.6028], ["Ga", 0.8462, 0.6686, 0.6029], ["Ga", 0.8428, 0.1727, 0.603], ["N", 0.1735, 0.6691, 0.5891], ["N", 0.3399, 0.0055, 0.5862], ["N", 0.172, 0.1723, 0.5884], ["N", 0.3401, 0.503, 0.5868], ["N", 0.507, 0.8341, 0.5872], ["N", 0.5094, 0.3378, 0.5864], ["N", 0.6792, 0.674, 0.5896], ["N", 0.8385, 0.0056, 0.5871], ["N", 0.6747, 0.1721, 0.5889], ["N", 0.837, 0.5032, 0.5867], ["N", 0.0072, 0.8325, 0.5863], ["N", 0.0034, 0.3348, 0.5859], ["Ga", 0.1675, 0.6667, 0.5459], ["Ga", 0.3337, 0.0006, 0.5448], ["Ga", 0.1675, 0.1679, 0.5456], ["Ga", 0.3339, 0.5003, 0.5452], ["Ga", 0.5011, 0.8328, 0.5454], ["Ga", 0.5018, 0.3339, 0.5451], ["Ga", 0.6694, 0.6685, 0.5464], ["Ga", 0.833, 0.0009, 0.5456], ["Ga", 0.669, 0.1688, 0.5461], ["Ga", 0.8331, 0.5005, 0.5455], ["Ga", 0.0001, 0.832, 0.545], ["Ga", 0.9998, 0.3327, 0.545], ["N", 0.0, 0.5, 0.5319], ["N", 0.1667, 0.8333, 0.5319], ["N", 0.0, 0.0, 0.5319], ["N", 0.1667, 0.3333, 0.5319], ["N", 0.3333, 0.6667, 0.5319], ["N", 0.3333, 0.1667, 0.5319], ["N", 0.5, 0.5, 0.5319], ["N", 0.6667, 0.8333, 0.5319], ["N", 0.5, 0.0, 0.5319], ["N", 0.6667, 0.3333, 0.5319], ["N", 0.8333, 0.6667, 0.5319], ["N", 0.8333, 0.1667, 0.5319], ["Ga", 0.0, 0.5, 0.4899], ["Ga", 0.1667, 0.8333, 0.4899], ["Ga", 0.0, 0.0, 0.4899], ["Ga", 0.1667, 0.3333, 0.4899], ["Ga", 0.3333, 0.6667, 0.4899], ["Ga", 0.3333, 0.1667, 0.4899], ["Ga", 0.5, 0.5, 0.4899], ["Ga", 0.6667, 0.8333, 0.4899], ["Ga", 0.5, 0.0, 0.4899], ["Ga", 0.6667, 0.3333, 0.4899], ["Ga", 0.8333, 0.6667, 0.4899], ["Ga", 0.8333, 0.1667, 0.4899], ["N", 0.1667, 0.6667, 0.4762], ["N", 0.3333, 1.0, 0.4762], ["N", 0.1667, 0.1667, 0.4762], ["N", 0.3333, 0.5, 0.4762], ["N", 0.5, 0.8333, 0.4762], ["N", 0.5, 0.3333, 0.4762], ["N", 0.6667, 0.6667, 0.4762], ["N", 0.8333, 1.0, 0.4762], ["N", 0.6667, 0.1667, 0.4762], ["N", 0.8333, 0.5, 0.4762], ["N", 0.0, 0.8333, 0.4762], ["N", 1.0, 0.3333, 0.4762], ["Ga", 0.1667, 0.6667, 0.4343], ["Ga", 0.3333, 1.0, 0.4343], ["Ga", 0.1667, 0.1667, 0.4343], ["Ga", 0.3333, 0.5, 0.4343], ["Ga", 0.5, 0.8333, 0.4343], ["Ga", 0.5, 0.3333, 0.4343], ["Ga", 0.6667, 0.6667, 0.4343], ["Ga", 0.8333, 1.0, 0.4343], ["Ga", 0.6667, 0.1667, 0.4343], ["Ga", 0.8333, 0.5, 0.4343], ["Ga", 0.0, 0.8333, 0.4343], ["Ga", 1.0, 0.3333, 0.4343], ["N", 0.0, 0.5, 0.4206], ["N", 0.1667, 0.8333, 0.4206], ["N", 0.0, 0.0, 0.4206], ["N", 0.1667, 0.3333, 0.4206], ["N", 0.3333, 0.6667, 0.4206], ["N", 0.3333, 0.1667, 0.4206], ["N", 0.5, 0.5, 0.4206], ["N", 0.6667, 0.8333, 0.4206], ["N", 0.5, 0.0, 0.4206], ["N", 0.6667, 0.3333, 0.4206], ["N", 0.8333, 0.6667, 0.4206], ["N", 0.8333, 0.1667, 0.4206], ["Ga", 0.0, 0.5, 0.3786], ["Ga", 0.1667, 0.8333, 0.3786], ["Ga", 0.0, 0.0, 0.3786], ["Ga", 0.1667, 0.3333, 0.3786], ["Ga", 0.3333, 0.6667, 0.3786], ["Ga", 0.3333, 0.1667, 0.3786], ["Ga", 0.5, 0.5, 0.3786], ["Ga", 0.6667, 0.8333, 0.3786], ["Ga", 0.5, 0.0, 0.3786], ["Ga", 0.6667, 0.3333, 0.3786], ["Ga", 0.8333, 0.6667, 0.3786], ["Ga", 0.8333, 0.1667, 0.3786], ["N", 0.1667, 0.6667, 0.3649], ["N", 0.3333, 1.0, 0.3649], ["N", 0.1667, 0.1667, 0.3649], ["N", 0.3333, 0.5, 0.3649], ["N", 0.5, 0.8333, 0.3649], ["N", 0.5, 0.3333, 0.3649], ["N", 0.6667, 0.6667, 0.3649], ["N", 0.8333, 1.0, 0.3649], ["N", 0.6667, 0.1667, 0.3649], ["N", 0.8333, 0.5, 0.3649], ["N", 0.0, 0.8333, 0.3649], ["N", 1.0, 0.3333, 0.3649], ["H", 0.3333, 1.0, 0.343], ["H", 0.1667, 0.1667, 0.343], ["H", 0.3333, 0.5, 0.343], ["H", 0.5, 0.8333, 0.343], ["H", 0.6667, 0.6667, 0.343], ["H", 0.6667, 0.1667, 0.343], ["H", 0.8333, 0.5, 0.343], ["H", 0.0, 0.8333, 0.343], ["H", 1.0, 0.3333, 0.343], ["Ga", 0.0008, 0.4989, 0.0029], ["Ga", 0.1685, 0.8277, 0.9989], ["Ga", 0.9978, 0.9923, 0.0008], ["Ga", 0.1649, 0.3293, 0.001], ["Ga", 0.3338, 0.6614, 0.0007], ["Ga", 0.3324, 0.1691, 0.0002], ["Ga", 0.5065, 0.51, 0.9972], ["Ga", 0.6691, 0.8366, 0.9986], ["Ga", 0.4998, 0.9991, 0.0013], ["Ga", 0.6671, 0.3326, 0.0008], ["Ga", 0.8402, 0.6692, 0.0024], ["Ga", 0.8338, 0.1658, 0.0027], ["N", 0.1683, 0.6621, 0.0148], ["N", 0.3327, 0.0003, 0.0128], ["N", 0.1639, 0.1631, 0.0138], ["N", 0.3344, 0.4946, 0.0134], ["N", 0.4994, 0.8304, 0.0133], ["N", 0.5021, 0.3393, 0.0125], ["N", 0.6726, 0.6721, 0.0132], ["N", 0.8324, 0.9991, 0.0144], ["N", 0.667, 0.167, 0.0148], ["N", 0.834, 0.4975, 0.0147], ["N", 0.0073, 0.831, 0.0153], ["N", 0.0008, 0.3327, 0.0144], ["Ga", 0.1673, 0.667, 0.0562], ["Ga", 0.3325, 0.9997, 0.0552], ["Ga", 0.1662, 0.1658, 0.0557], ["Ga", 0.3341, 0.4992, 0.0554], ["Ga", 0.5004, 0.8329, 0.0555], ["Ga", 0.5003, 0.3349, 0.055], ["Ga", 0.6669, 0.6674, 0.0553], ["Ga", 0.8329, 0.999, 0.0559], ["Ga", 0.6665, 0.1669, 0.0563], ["Ga", 0.8332, 0.4996, 0.0564], ["Ga", 0.0016, 0.8333, 0.0562], ["Ga", 0.0005, 0.3334, 0.0565], ["N", 0.0, 0.5, 0.0694], ["N", 0.1667, 0.8333, 0.0694], ["N", 0.0, 0.0, 0.0694], ["N", 0.1667, 0.3333, 0.0694], ["N", 0.3333, 0.6667, 0.0694], ["N", 0.3333, 0.1667, 0.0694], ["N", 0.5, 0.5, 0.0694], ["N", 0.6667, 0.8333, 0.0694], ["N", 0.5, 0.0, 0.0694], ["N", 0.6667, 0.3333, 0.0694], ["N", 0.8333, 0.6667, 0.0694], ["N", 0.8333, 0.1667, 0.0694], ["Ga", 0.0, 0.5, 0.1113], ["Ga", 0.1667, 0.8333, 0.1113], ["Ga", 0.0, 0.0, 0.1113], ["Ga", 0.1667, 0.3333, 0.1113], ["Ga", 0.3333, 0.6667, 0.1113], ["Ga", 0.3333, 0.1667, 0.1113], ["Ga", 0.5, 0.5, 0.1113], ["Ga", 0.6667, 0.8333, 0.1113], ["Ga", 0.5, 0.0, 0.1113], ["Ga", 0.6667, 0.3333, 0.1113], ["Ga", 0.8333, 0.6667, 0.1113], ["Ga", 0.8333, 0.1667, 0.1113], ["N", 0.1667, 0.6667, 0.125], ["N", 0.3333, 1.0, 0.125], ["N", 0.1667, 0.1667, 0.125], ["N", 0.3333, 0.5, 0.125], ["N", 0.5, 0.8333, 0.125], ["N", 0.5, 0.3333, 0.125], ["N", 0.6667, 0.6667, 0.125], ["N", 0.8333, 1.0, 0.125], ["N", 0.6667, 0.1667, 0.125], ["N", 0.8333, 0.5, 0.125], ["N", 0.0, 0.8333, 0.125], ["N", 1.0, 0.3333, 0.125], ["Ga", 0.1667, 0.6667, 0.167], ["Ga", 0.3333, 1.0, 0.167], ["Ga", 0.1667, 0.1667, 0.167], ["Ga", 0.3333, 0.5, 0.167], ["Ga", 0.5, 0.8333, 0.167], ["Ga", 0.5, 0.3333, 0.167], ["Ga", 0.6667, 0.6667, 0.167], ["Ga", 0.8333, 1.0, 0.167], ["Ga", 0.6667, 0.1667, 0.167], ["Ga", 0.8333, 0.5, 0.167], ["Ga", 0.0, 0.8333, 0.167], ["Ga", 1.0, 0.3333, 0.167], ["N", 0.0, 0.5, 0.1807], ["N", 0.1667, 0.8333, 0.1807], ["N", 0.0, 0.0, 0.1807], ["N", 0.1667, 0.3333, 0.1807], ["N", 0.3333, 0.6667, 0.1807], ["N", 0.3333, 0.1667, 0.1807], ["N", 0.5, 0.5, 0.1807], ["N", 0.6667, 0.8333, 0.1807], ["N", 0.5, 0.0, 0.1807], ["N", 0.6667, 0.3333, 0.1807], ["N", 0.8333, 0.6667, 0.1807], ["N", 0.8333, 0.1667, 0.1807], ["Ga", 0.0, 0.5, 0.2226], ["Ga", 0.1667, 0.8333, 0.2226], ["Ga", 0.0, 0.0, 0.2226], ["Ga", 0.1667, 0.3333, 0.2226], ["Ga", 0.3333, 0.6667, 0.2226], ["Ga", 0.3333, 0.1667, 0.2226], ["Ga", 0.5, 0.5, 0.2226], ["Ga", 0.6667, 0.8333, 0.2226], ["Ga", 0.5, 0.0, 0.2226], ["Ga", 0.6667, 0.3333, 0.2226], ["Ga", 0.8333, 0.6667, 0.2226], ["Ga", 0.8333, 0.1667, 0.2226], ["N", 0.1667, 0.6667, 0.2363], ["N", 0.3333, 1.0, 0.2363], ["N", 0.1667, 0.1667, 0.2363], ["N", 0.3333, 0.5, 0.2363], ["N", 0.5, 0.8333, 0.2363], ["N", 0.5, 0.3333, 0.2363], ["N", 0.6667, 0.6667, 0.2363], ["N", 0.8333, 1.0, 0.2363], ["N", 0.6667, 0.1667, 0.2363], ["N", 0.8333, 0.5, 0.2363], ["N", 0.0, 0.8333, 0.2363], ["N", 1.0, 0.3333, 0.2363], ["H", 0.3333, 1.0, 0.2582], ["H", 0.1667, 0.1667, 0.2582], ["H", 0.3333, 0.5, 0.2582], ["H", 0.5, 0.8333, 0.2582], ["H", 0.6667, 0.6667, 0.2582], ["H", 0.6667, 0.1667, 0.2582], ["H", 0.8333, 0.5, 0.2582], ["H", 0.0, 0.8333, 0.2582], ["H", 1.0, 0.3333, 0.2582], ["Al", 0.1673, 0.081, 0.8421], ["O", 0.4056, 0.9362, 0.7343], ["O", 0.965, 0.3004, 0.9072], ["O", 0.86, 0.6521, 0.9634], ["Al", 0.1963, 0.3004, 0.7056], ["Al", 0.8308, 0.4965, 0.947], ["Al", 0.3878, 0.8958, 0.8321], ["O", 0.8984, 0.667, 0.643], ["O", 0.9116, 0.204, 0.7512], ["Al", 0.5196, 0.0319, 0.7052], ["O", 0.3487, 0.1697, 0.7733], ["O", 0.6434, 0.1642, 0.781], ["O", 0.1247, 0.8711, 0.7599], ["O", 0.9763, 0.95, 0.6359], ["O", 0.8281, 0.5162, 0.9111], ["Sm", 0.8357, 0.3531, 0.7712], ["O", 0.0402, 0.2429, 0.6859], ["Al", 0.164, 0.6425, 0.9453], ["Al", 0.0237, 0.8402, 0.6545], ["Al", 0.7165, 0.421, 0.8839], ["O", 0.4943, 0.6579, 0.9094], ["O", 0.2123, 0.3821, 0.7378], ["O", 0.1897, 0.8801, 0.6402], ["O", 0.929, 0.636, 0.8442], ["O", 0.953, 0.2916, 0.8055], ["O", 0.8235, 0.8602, 0.8422], ["O", 0.3422, 0.0406, 0.9031], ["O", 0.3361, 0.1941, 0.9609], ["O", 0.9606, 0.4571, 0.6373], ["Al", 0.929, 0.8097, 0.9416], ["O", 0.7789, 0.3169, 0.8704], ["O", 0.2355, 0.753, 0.8433], ["O", 0.6744, 0.8746, 0.642], ["O", 0.6827, 0.5289, 0.8614], ["Sm", 0.8936, 0.7589, 0.876], ["O", 0.3451, 0.4126, 0.6843], ["O", 0.3215, 0.5856, 0.7883], ["O", 0.1627, 0.2505, 0.7855], ["O", 0.8766, 0.0092, 0.7986], ["O", 0.6291, 0.7065, 0.7917], ["Al", 0.6163, 0.5428, 0.7723], ["O", 0.7744, 0.3785, 0.8174], ["O", 0.9504, 0.613, 0.7365], ["O", 0.0728, 0.1679, 0.8412], ["O", 0.6972, 0.4416, 0.7554], ["Al", 0.8043, 0.8228, 0.8038], ["O", 0.1212, 0.9771, 0.8123], ["O", 0.532, 0.0281, 0.9625], ["O", 0.8365, 0.1721, 0.9621], ["O", 0.043, 0.4624, 0.8502], ["Al", 0.982, 0.1775, 0.7827], ["O", 0.1288, 0.3041, 0.9607], ["O", 0.4803, 0.8678, 0.6886], ["O", 0.3649, 0.9702, 0.7997], ["Al", 0.8695, 0.3137, 0.8372], ["O", 0.7703, 0.9316, 0.707], ["O", 0.0998, 0.9531, 0.8687], ["O", 0.1699, 0.7853, 0.9614], ["O", 0.1963, 0.7702, 0.6981], ["O", 0.3005, 0.6259, 0.9619], ["Al", 0.6558, 0.7922, 0.7318], ["O", 0.8807, 0.1853, 0.6418], ["Sm", 0.5241, 0.9458, 0.7747], ["Sm", 0.513, 0.349, 0.6702], ["O", 0.7048, 0.6651, 0.7375], ["Al", 0.4291, 0.143, 0.8727], ["Al", 0.5098, 0.842, 0.6532], ["Al", 0.7639, 0.5352, 0.8251], ["O", 0.683, 0.3487, 0.9609], ["Al", 0.2893, 0.283, 0.7575], ["O", 0.5436, 0.2949, 0.8944], ["O", 0.6897, 0.1394, 0.7138], ["O", 0.9738, 0.4692, 0.6873], ["Al", 0.7698, 0.5545, 0.7259], ["Sm", 0.4962, 0.1716, 0.9357], ["O", 0.6016, 0.458, 0.8061], ["Al", 0.3295, 0.5493, 0.7513], ["Sm", 0.2015, 0.9649, 0.7171], ["O", 0.2136, 0.6114, 0.733], ["O", 0.6924, 0.9325, 0.7552], ["O", 0.7834, 0.7653, 0.9189], ["Sm", 0.1996, 0.3986, 0.8234], ["O", 0.8544, 0.6975, 0.7926], ["O", 0.0297, 0.9113, 0.6878], ["O", 0.0405, 0.8118, 0.9152], ["Al", 0.3445, 0.4962, 0.6526], ["Al", 0.1612, 0.9803, 0.9037], ["O", 0.1265, 0.1022, 0.9179], ["O", 0.675, 0.0916, 0.9134], ["Al", 0.8973, 0.0445, 0.837], ["Al", 0.3481, 0.768, 0.7165], ["Al", 0.7832, 0.0708, 0.7304], ["O", 0.8267, 0.1378, 0.8542], ["O", 0.3817, 0.6696, 0.642], ["Al", 0.8, 0.1896, 0.8883], ["O", 0.416, 0.0886, 0.6868], ["Al", 0.1093, 0.4419, 0.8855], ["Al", 0.9849, 0.3116, 0.945], ["O", 0.6614, 0.8679, 0.9581], ["O", 0.9627, 0.9441, 0.9643], ["Al", 0.6789, 0.0296, 0.9471], ["O", 0.2363, 0.1797, 0.7224], ["O", 0.4736, 0.9691, 0.6376], ["O", 0.1726, 0.3956, 0.6389], ["O", 0.5197, 0.582, 0.9605], ["Al", 0.9973, 0.7031, 0.7724], ["O", 0.3733, 0.1749, 0.6386], ["O", 0.4849, 0.4831, 0.6383], ["O", 0.034, 0.5951, 0.7938], ["Al", 0.0066, 0.349, 0.6598], ["Al", 0.4734, 0.6723, 0.8101], ["Al", 0.0744, 0.629, 0.8313], ["O", 0.4677, 0.7091, 0.7325], ["Al", 0.8485, 0.4939, 0.6609], ["Al", 0.3558, 0.0188, 0.6517], ["O", 0.4867, 0.0637, 0.8488], ["Al", 0.0753, 0.6029, 0.7124], ["O", 0.3489, 0.2097, 0.8495], ["O", 0.5022, 0.8421, 0.8172], ["Sm", 0.8913, 0.0224, 0.669], ["Al", 0.2325, 0.9971, 0.7857], ["Sm", 0.52, 0.2273, 0.8065], ["O", 0.227, 0.4024, 0.8714], ["Sm", 0.4431, 0.4655, 0.8766], ["Al", 0.358, 0.5525, 0.9336], ["O", 0.6851, 0.3709, 0.6419], ["O", 0.9898, 0.4797, 0.9582], ["O", 0.3366, 0.3922, 0.9223], ["O", 0.4241, 0.5494, 0.8369], ["O", 0.7334, 0.4942, 0.6905], ["O", 0.4402, 0.4593, 0.7597], ["Al", 0.6271, 0.7207, 0.9352], ["O", 0.1885, 0.5586, 0.9151], ["Al", 0.2254, 0.2371, 0.9395]]}, "structure_after_r2scan": {"lattice_angstrom": [[9.567, 5.524, 0.0], [-9.567, 5.524, 0.0], [0.0, 0.0, 46.666]], "sites_fractional": [["Ga", 0.9972, 0.4977, 0.5998], ["Ga", 0.1717, 0.8382, 0.5999], ["Ga", 0.0005, 0.9978, 0.5984], ["Ga", 0.1645, 0.3395, 0.6001], ["Ga", 0.3376, 0.6673, 0.6004], ["Ga", 0.3382, 0.1735, 0.5998], ["Ga", 0.5044, 0.5011, 0.6], ["Ga", 0.6735, 0.8403, 0.6025], ["Ga", 0.5027, 0.0021, 0.5981], ["Ga", 0.6702, 0.3384, 0.603], ["Ga", 0.8422, 0.6673, 0.6029], ["Ga", 0.8388, 0.1716, 0.6024], ["N", 0.1698, 0.6682, 0.5887], ["N", 0.3359, 0.004, 0.5861], ["N", 0.1683, 0.1714, 0.5882], ["N", 0.3366, 0.5021, 0.5865], ["N", 0.5036, 0.8339, 0.5869], ["N", 0.5055, 0.3366, 0.5865], ["N", 0.6748, 0.672, 0.5897], ["N", 0.8353, 0.0041, 0.587], ["N", 0.6708, 0.1712, 0.5886], ["N", 0.8331, 0.5021, 0.5866], ["N", 0.0037, 0.8309, 0.5861], ["N", 0.0001, 0.3344, 0.5856], ["Ga", 0.1669, 0.6666, 0.546], ["Ga", 0.3333, 0.0004, 0.5449], ["Ga", 0.1671, 0.1679, 0.5458], ["Ga", 0.3336, 0.5001, 0.5452], ["Ga", 0.5008, 0.8329, 0.5453], ["Ga", 0.5016, 0.3339, 0.5454], ["Ga", 0.6688, 0.6681, 0.5467], ["Ga", 0.8327, 0.0008, 0.5457], ["Ga", 0.6685, 0.1688, 0.5462], ["Ga", 0.8325, 0.5003, 0.5456], ["Ga", 0.9997, 0.8318, 0.5451], ["Ga", 0.9995, 0.3329, 0.545], ["N", 0.0, 0.5, 0.5319], ["N", 0.1667, 0.8333, 0.5319], ["N", 0.0, 0.0, 0.5319], ["N", 0.1667, 0.3333, 0.5319], ["N", 0.3333, 0.6667, 0.5319], ["N", 0.3333, 0.1667, 0.5319], ["N", 0.5, 0.5, 0.5319], ["N", 0.6667, 0.8333, 0.5319], ["N", 0.5, 0.0, 0.5319], ["N", 0.6667, 0.3333, 0.5319], ["N", 0.8333, 0.6667, 0.5319], ["N", 0.8333, 0.1667, 0.5319], ["Ga", 0.0, 0.5, 0.4899], ["Ga", 0.1667, 0.8333, 0.4899], ["Ga", 0.0, 0.0, 0.4899], ["Ga", 0.1667, 0.3333, 0.4899], ["Ga", 0.3333, 0.6667, 0.4899], ["Ga", 0.3333, 0.1667, 0.4899], ["Ga", 0.5, 0.5, 0.4899], ["Ga", 0.6667, 0.8333, 0.4899], ["Ga", 0.5, 0.0, 0.4899], ["Ga", 0.6667, 0.3333, 0.4899], ["Ga", 0.8333, 0.6667, 0.4899], ["Ga", 0.8333, 0.1667, 0.4899], ["N", 0.1667, 0.6667, 0.4762], ["N", 0.3333, 1.0, 0.4762], ["N", 0.1667, 0.1667, 0.4762], ["N", 0.3333, 0.5, 0.4762], ["N", 0.5, 0.8333, 0.4762], ["N", 0.5, 0.3333, 0.4762], ["N", 0.6667, 0.6667, 0.4762], ["N", 0.8333, 1.0, 0.4762], ["N", 0.6667, 0.1667, 0.4762], ["N", 0.8333, 0.5, 0.4762], ["N", 0.0, 0.8333, 0.4762], ["N", 1.0, 0.3333, 0.4762], ["Ga", 0.1667, 0.6667, 0.4343], ["Ga", 0.3333, 1.0, 0.4343], ["Ga", 0.1667, 0.1667, 0.4343], ["Ga", 0.3333, 0.5, 0.4343], ["Ga", 0.5, 0.8333, 0.4343], ["Ga", 0.5, 0.3333, 0.4343], ["Ga", 0.6667, 0.6667, 0.4343], ["Ga", 0.8333, 1.0, 0.4343], ["Ga", 0.6667, 0.1667, 0.4343], ["Ga", 0.8333, 0.5, 0.4343], ["Ga", 0.0, 0.8333, 0.4343], ["Ga", 1.0, 0.3333, 0.4343], ["N", 0.0, 0.5, 0.4206], ["N", 0.1667, 0.8333, 0.4206], ["N", 0.0, 0.0, 0.4206], ["N", 0.1667, 0.3333, 0.4206], ["N", 0.3333, 0.6667, 0.4206], ["N", 0.3333, 0.1667, 0.4206], ["N", 0.5, 0.5, 0.4206], ["N", 0.6667, 0.8333, 0.4206], ["N", 0.5, 0.0, 0.4206], ["N", 0.6667, 0.3333, 0.4206], ["N", 0.8333, 0.6667, 0.4206], ["N", 0.8333, 0.1667, 0.4206], ["Ga", 0.0, 0.5, 0.3786], ["Ga", 0.1667, 0.8333, 0.3786], ["Ga", 0.0, 0.0, 0.3786], ["Ga", 0.1667, 0.3333, 0.3786], ["Ga", 0.3333, 0.6667, 0.3786], ["Ga", 0.3333, 0.1667, 0.3786], ["Ga", 0.5, 0.5, 0.3786], ["Ga", 0.6667, 0.8333, 0.3786], ["Ga", 0.5, 0.0, 0.3786], ["Ga", 0.6667, 0.3333, 0.3786], ["Ga", 0.8333, 0.6667, 0.3786], ["Ga", 0.8333, 0.1667, 0.3786], ["N", 0.1667, 0.6667, 0.3649], ["N", 0.3333, 1.0, 0.3649], ["N", 0.1667, 0.1667, 0.3649], ["N", 0.3333, 0.5, 0.3649], ["N", 0.5, 0.8333, 0.3649], ["N", 0.5, 0.3333, 0.3649], ["N", 0.6667, 0.6667, 0.3649], ["N", 0.8333, 1.0, 0.3649], ["N", 0.6667, 0.1667, 0.3649], ["N", 0.8333, 0.5, 0.3649], ["N", 0.0, 0.8333, 0.3649], ["N", 1.0, 0.3333, 0.3649], ["H", 0.3333, 1.0, 0.343], ["H", 0.1667, 0.1667, 0.343], ["H", 0.3333, 0.5, 0.343], ["H", 0.5, 0.8333, 0.343], ["H", 0.6667, 0.6667, 0.343], ["H", 0.6667, 0.1667, 0.343], ["H", 0.8333, 0.5, 0.343], ["H", 0.0, 0.8333, 0.343], ["H", 1.0, 0.3333, 0.343], ["Ga", 0.9963, 0.4981, 0.0026], ["Ga", 0.1652, 0.8268, 0.9989], ["Ga", 0.9927, 0.9905, 0.0008], ["Ga", 0.1595, 0.3282, 0.0009], ["Ga", 0.3295, 0.6592, 0.0003], ["Ga", 0.3272, 0.1684, 0.0008], ["Ga", 0.5024, 0.508, 0.9974], ["Ga", 0.6656, 0.8347, 0.9987], ["Ga", 0.4959, 0.9969, 0.0018], ["Ga", 0.6632, 0.3314, 0.001], ["Ga", 0.836, 0.6678, 0.0024], ["Ga", 0.829, 0.1641, 0.0026], ["N", 0.1646, 0.6606, 0.0147], ["N", 0.3292, 0.9997, 0.0131], ["N", 0.1584, 0.1621, 0.014], ["N", 0.3299, 0.4929, 0.0134], ["N", 0.4953, 0.8278, 0.0134], ["N", 0.4984, 0.3377, 0.0128], ["N", 0.6692, 0.671, 0.0134], ["N", 0.8282, 0.9983, 0.0146], ["N", 0.6633, 0.166, 0.015], ["N", 0.8306, 0.4967, 0.0148], ["N", 0.0039, 0.8298, 0.0152], ["N", 0.996, 0.3321, 0.0143], ["Ga", 0.1669, 0.6666, 0.056], ["Ga", 0.3321, 0.9996, 0.0552], ["Ga", 0.1653, 0.1658, 0.0557], ["Ga", 0.3334, 0.499, 0.0552], ["Ga", 0.4997, 0.8323, 0.0554], ["Ga", 0.4999, 0.3349, 0.055], ["Ga", 0.6667, 0.6675, 0.0553], ["Ga", 0.8323, 0.9989, 0.0559], ["Ga", 0.6663, 0.1669, 0.0563], ["Ga", 0.8329, 0.4996, 0.0563], ["Ga", 0.0013, 0.8331, 0.0561], ["Ga", 0.9999, 0.3333, 0.0563], ["N", 0.0, 0.5, 0.0694], ["N", 0.1667, 0.8333, 0.0694], ["N", 0.0, 0.0, 0.0694], ["N", 0.1667, 0.3333, 0.0694], ["N", 0.3333, 0.6667, 0.0694], ["N", 0.3333, 0.1667, 0.0694], ["N", 0.5, 0.5, 0.0694], ["N", 0.6667, 0.8333, 0.0694], ["N", 0.5, 0.0, 0.0694], ["N", 0.6667, 0.3333, 0.0694], ["N", 0.8333, 0.6667, 0.0694], ["N", 0.8333, 0.1667, 0.0694], ["Ga", 0.0, 0.5, 0.1113], ["Ga", 0.1667, 0.8333, 0.1113], ["Ga", 0.0, 0.0, 0.1113], ["Ga", 0.1667, 0.3333, 0.1113], ["Ga", 0.3333, 0.6667, 0.1113], ["Ga", 0.3333, 0.1667, 0.1113], ["Ga", 0.5, 0.5, 0.1113], ["Ga", 0.6667, 0.8333, 0.1113], ["Ga", 0.5, 0.0, 0.1113], ["Ga", 0.6667, 0.3333, 0.1113], ["Ga", 0.8333, 0.6667, 0.1113], ["Ga", 0.8333, 0.1667, 0.1113], ["N", 0.1667, 0.6667, 0.125], ["N", 0.3333, 1.0, 0.125], ["N", 0.1667, 0.1667, 0.125], ["N", 0.3333, 0.5, 0.125], ["N", 0.5, 0.8333, 0.125], ["N", 0.5, 0.3333, 0.125], ["N", 0.6667, 0.6667, 0.125], ["N", 0.8333, 1.0, 0.125], ["N", 0.6667, 0.1667, 0.125], ["N", 0.8333, 0.5, 0.125], ["N", 0.0, 0.8333, 0.125], ["N", 1.0, 0.3333, 0.125], ["Ga", 0.1667, 0.6667, 0.167], ["Ga", 0.3333, 1.0, 0.167], ["Ga", 0.1667, 0.1667, 0.167], ["Ga", 0.3333, 0.5, 0.167], ["Ga", 0.5, 0.8333, 0.167], ["Ga", 0.5, 0.3333, 0.167], ["Ga", 0.6667, 0.6667, 0.167], ["Ga", 0.8333, 1.0, 0.167], ["Ga", 0.6667, 0.1667, 0.167], ["Ga", 0.8333, 0.5, 0.167], ["Ga", 0.0, 0.8333, 0.167], ["Ga", 1.0, 0.3333, 0.167], ["N", 0.0, 0.5, 0.1807], ["N", 0.1667, 0.8333, 0.1807], ["N", 0.0, 0.0, 0.1807], ["N", 0.1667, 0.3333, 0.1807], ["N", 0.3333, 0.6667, 0.1807], ["N", 0.3333, 0.1667, 0.1807], ["N", 0.5, 0.5, 0.1807], ["N", 0.6667, 0.8333, 0.1807], ["N", 0.5, 0.0, 0.1807], ["N", 0.6667, 0.3333, 0.1807], ["N", 0.8333, 0.6667, 0.1807], ["N", 0.8333, 0.1667, 0.1807], ["Ga", 0.0, 0.5, 0.2226], ["Ga", 0.1667, 0.8333, 0.2226], ["Ga", 0.0, 0.0, 0.2226], ["Ga", 0.1667, 0.3333, 0.2226], ["Ga", 0.3333, 0.6667, 0.2226], ["Ga", 0.3333, 0.1667, 0.2226], ["Ga", 0.5, 0.5, 0.2226], ["Ga", 0.6667, 0.8333, 0.2226], ["Ga", 0.5, 0.0, 0.2226], ["Ga", 0.6667, 0.3333, 0.2226], ["Ga", 0.8333, 0.6667, 0.2226], ["Ga", 0.8333, 0.1667, 0.2226], ["N", 0.1667, 0.6667, 0.2363], ["N", 0.3333, 1.0, 0.2363], ["N", 0.1667, 0.1667, 0.2363], ["N", 0.3333, 0.5, 0.2363], ["N", 0.5, 0.8333, 0.2363], ["N", 0.5, 0.3333, 0.2363], ["N", 0.6667, 0.6667, 0.2363], ["N", 0.8333, 1.0, 0.2363], ["N", 0.6667, 0.1667, 0.2363], ["N", 0.8333, 0.5, 0.2363], ["N", 0.0, 0.8333, 0.2363], ["N", 1.0, 0.3333, 0.2363], ["H", 0.3333, 1.0, 0.2582], ["H", 0.1667, 0.1667, 0.2582], ["H", 0.3333, 0.5, 0.2582], ["H", 0.5, 0.8333, 0.2582], ["H", 0.6667, 0.6667, 0.2582], ["H", 0.6667, 0.1667, 0.2582], ["H", 0.8333, 0.5, 0.2582], ["H", 0.0, 0.8333, 0.2582], ["H", 1.0, 0.3333, 0.2582], ["Al", 0.1449, 0.0687, 0.8427], ["O", 0.3835, 0.9217, 0.7331], ["O", 0.9474, 0.2939, 0.9072], ["O", 0.8502, 0.6467, 0.9634], ["Al", 0.1849, 0.3065, 0.7053], ["Al", 0.8188, 0.4923, 0.9464], ["Al", 0.3669, 0.8812, 0.8336], ["O", 0.8896, 0.6634, 0.6428], ["O", 0.8972, 0.1823, 0.7502], ["Al", 0.5039, 0.0211, 0.7055], ["O", 0.3174, 0.1426, 0.7701], ["O", 0.6191, 0.1387, 0.7792], ["O", 0.0996, 0.8522, 0.761], ["O", 0.9726, 0.9454, 0.6355], ["O", 0.8084, 0.5073, 0.9105], ["Sm", 0.8162, 0.3334, 0.7685], ["O", 0.0315, 0.2461, 0.6853], ["Al", 0.1521, 0.6392, 0.9451], ["Al", 0.0166, 0.8345, 0.6549], ["Al", 0.6993, 0.4089, 0.883], ["O", 0.4782, 0.6549, 0.9102], ["O", 0.1897, 0.3724, 0.7388], ["O", 0.1825, 0.8752, 0.6401], ["O", 0.9091, 0.6183, 0.8433], ["O", 0.9295, 0.2715, 0.8049], ["O", 0.7981, 0.8434, 0.8419], ["O", 0.3228, 0.03, 0.9028], ["O", 0.3215, 0.1909, 0.9618], ["O", 0.9531, 0.4573, 0.6371], ["Al", 0.9124, 0.8035, 0.942], ["O", 0.7617, 0.3052, 0.87], ["O", 0.2143, 0.7373, 0.8445], ["O", 0.6652, 0.8713, 0.6415], ["O", 0.6654, 0.5147, 0.8603], ["Sm", 0.8727, 0.7429, 0.8762], ["O", 0.3344, 0.4269, 0.6853], ["O", 0.3119, 0.5908, 0.7873], ["O", 0.1422, 0.2302, 0.7849], ["O", 0.8564, 0.9915, 0.7985], ["O", 0.6077, 0.6935, 0.7914], ["Al", 0.5933, 0.5282, 0.7721], ["O", 0.7537, 0.3617, 0.8161], ["O", 0.9287, 0.596, 0.7372], ["O", 0.0473, 0.1513, 0.8413], ["O", 0.6688, 0.4233, 0.7543], ["Al", 0.7823, 0.806, 0.8037], ["O", 0.0997, 0.9634, 0.8133], ["O", 0.523, 0.02, 0.9632], ["O", 0.825, 0.1674, 0.9621], ["O", 0.0212, 0.4472, 0.8498], ["Al", 0.9619, 0.1577, 0.7825], ["O", 0.1138, 0.2984, 0.961], ["O", 0.4627, 0.8586, 0.6879], ["O", 0.3383, 0.9496, 0.8007], ["Al", 0.8481, 0.2981, 0.8364], ["O", 0.747, 0.9141, 0.7066], ["O", 0.0814, 0.9438, 0.8696], ["O", 0.1654, 0.7844, 0.9615], ["O", 0.1746, 0.7573, 0.6972], ["O", 0.2868, 0.6185, 0.9617], ["Al", 0.6355, 0.7765, 0.7314], ["O", 0.8721, 0.1851, 0.641], ["Sm", 0.4934, 0.9103, 0.7747], ["Sm", 0.4962, 0.3417, 0.6727], ["O", 0.6844, 0.6508, 0.7378], ["Al", 0.4075, 0.1314, 0.8724], ["Al", 0.5016, 0.84, 0.6529], ["Al", 0.7456, 0.5206, 0.8238], ["O", 0.6757, 0.3453, 0.9613], ["Al", 0.268, 0.2698, 0.7565], ["O", 0.5261, 0.2844, 0.8932], ["O", 0.674, 0.1263, 0.7144], ["O", 0.956, 0.4596, 0.6871], ["Al", 0.7507, 0.5424, 0.7263], ["Sm", 0.4815, 0.1636, 0.936], ["O", 0.5823, 0.4456, 0.8056], ["Al", 0.3114, 0.5407, 0.7511], ["Sm", 0.1908, 0.9635, 0.7189], ["O", 0.1947, 0.6004, 0.7323], ["O", 0.6769, 0.9145, 0.7554], ["O", 0.7662, 0.7571, 0.9197], ["Sm", 0.1792, 0.3847, 0.8228], ["O", 0.8318, 0.679, 0.7928], ["O", 0.0153, 0.9038, 0.6879], ["O", 0.0265, 0.8032, 0.9166], ["Al", 0.3346, 0.4979, 0.6523], ["Al", 0.1432, 0.9716, 0.9043], ["O", 0.1115, 0.0948, 0.919], ["O", 0.6604, 0.0813, 0.9134], ["Al", 0.8724, 0.0277, 0.8368], ["Al", 0.3269, 0.7551, 0.7149], ["Al", 0.762, 0.0512, 0.7308], ["O", 0.8039, 0.1231, 0.8539], ["O", 0.3736, 0.6697, 0.6409], ["Al", 0.7827, 0.1783, 0.8879], ["O", 0.4059, 0.0825, 0.6866], ["Al", 0.0898, 0.433, 0.8852], ["Al", 0.9714, 0.3066, 0.9448], ["O", 0.6513, 0.8625, 0.9586], ["O", 0.9468, 0.9366, 0.9649], ["Al", 0.6686, 0.023, 0.9471], ["O", 0.2325, 0.1869, 0.7193], ["O", 0.4679, 0.9687, 0.6373], ["O", 0.164, 0.3952, 0.6383], ["O", 0.5129, 0.5751, 0.961], ["Al", 0.9758, 0.6849, 0.773], ["O", 0.3616, 0.1688, 0.6385], ["O", 0.4709, 0.4773, 0.6384], ["O", 0.0176, 0.5805, 0.7939], ["Al", 0.9958, 0.3473, 0.6592], ["Al", 0.4566, 0.6619, 0.8111], ["Al", 0.0557, 0.6143, 0.8312], ["O", 0.4484, 0.698, 0.7317], ["Al", 0.8369, 0.4896, 0.6608], ["Al", 0.3474, 0.0145, 0.6517], ["O", 0.465, 0.0517, 0.8489], ["Al", 0.0552, 0.5925, 0.7124], ["O", 0.3254, 0.1988, 0.85], ["O", 0.4839, 0.8283, 0.8204], ["Sm", 0.883, 0.0176, 0.6696], ["Al", 0.2072, 0.9777, 0.7866], ["Sm", 0.4989, 0.2099, 0.8053], ["O", 0.2055, 0.3902, 0.8719], ["Sm", 0.4272, 0.4497, 0.8768], ["Al", 0.3364, 0.5464, 0.9321], ["O", 0.6749, 0.3679, 0.6419], ["O", 0.9788, 0.4759, 0.9579], ["O", 0.3197, 0.3861, 0.9233], ["O", 0.4059, 0.5341, 0.8363], ["O", 0.7233, 0.4919, 0.6903], ["O", 0.4175, 0.4453, 0.7598], ["Al", 0.61, 0.7123, 0.936], ["O", 0.1729, 0.5525, 0.9148], ["Al", 0.2098, 0.2311, 0.9403]]}, "definitions": "The barrier for holes is the channel's valence edge less the insulator's, and that for electrons is the insulator's conduction edge less the channel's. By our own rule, the glass's valence edge passes over one filled level for every 20 anions, which in oxides usually puts it 0.2 to 0.7 eV under the highest, and with nitrogen can put it further. Its conduction edge passes over up to as many empty levels that are spread over fewer than ten atoms.", "run_times": ["r²SCAN and HSE06 on the channel's crystal in our DFT code (4 atoms): 11 s on 16 vCPUs (Intel Xeon).", "melt, quench and vibrations of the glass with PET-MAD, 6 runs (115 atoms): 1,378 to 2,561 s each on 4 vCPUs (AMD EPYC).", "r²SCAN relaxation of the glass in our DFT code, 6 runs (115 atoms): 91 to 213 s each on 16 vCPUs (AMD EPYC, Intel Xeon).", "levels of the glass in our DFT code, once with HSE06 and twice with dielectric-dependent PBE0, 6 runs (115 atoms): 148 to 347 s each on 16 vCPUs (AMD EPYC, Intel Xeon).", "melt and quench of the insulator on the channel with PET-MAD, 10 runs (302 atoms): 1,147 to 1,619 s each on 16 vCPUs (AMD EPYC, Intel Xeon).", "r²SCAN relaxation of the stack in our DFT code, 10 runs (392 atoms): 365 to 788 s each on 16 vCPUs (AMD EPYC, Intel Xeon)."]}